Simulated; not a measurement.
{"formula": "Mn2Hf3S8", "space_group": "C2/m", "property": "band gap", "method": {"name": "HSE06, without phonons or spin–orbit coupling, but for the values that name the coupling", "program": "dft", "known_error": "In our tests on eight chalcogenides of divalent manganese, HSE06 missed the measured gap by 0.3 eV on average, and was about 1 eV too narrow in the one oxide."}, "notes": ["Whether the gap is direct is judged in the zone of the magnetic cell, which is twice as large as the crystal's primitive cell and folds its bands.", "That is with the moments along c, and is only an estimate, since a magnet's band edges may be other states in the two methods.", "The remaining notes are on the crystal's structure and ground state.", "r²SCAN can choose the wrong magnetic order, or give one to a crystal that really has none."], "values": {"band_gap_eV": 1.62, "gap_type": "indirect, but nearly direct", "least_direct_gap_eV": 1.63, "band_gap_with_spin_orbit_eV": 1.62}, "structure": {"cell": {"a": 12.002, "b": 7.289, "c": 6.407, "beta": 95.86}, "sites": [["Mn", "4i", 0.2822, 0, 0.9371], ["Hf", "2a", 0, 0, 0], ["Hf", "4h", 0, 0.254, 0.5], ["S", "4i", 0.1173, 0, 0.3493], ["S", "4i", 0.3813, 0, 0.6271], ["S", "8j", 0.1262, 0.2385, 0.851]], "relaxed_in": "r²SCAN", "starting_structure": "a calculated one from the Alexandria database"}, "ground_state": {"method": "r²SCAN", "program": "dft", "energy_above_hull_meV_per_atom": 40, "band_gap_eV": 0.87, "band_gap_with_spin_orbit_eV": 0.87, "magnetic_order": "antiferromagnetic"}, "notes_on_the_results": {"notes": ["Spin–orbit coupling doesn't change the gap in r²SCAN on this structure, and so is taken not to change HSE06's."]}, "run_times": {"this_property": ["HSE06 single point with band energies (26 atoms, 18 k-points, bands at 4 k-points, spin-polarised): 74 s on 32 vCPUs (AMD EPYC)."]}}